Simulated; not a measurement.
{"formula": "GaH2(BH4)", "space_group": "C2/c", "property": "refractive index and optical absorption", "method": {"name": "r²SCAN+rVV10 by independent particles, moved to HSE06's gap, without excitons, local fields, phonons or spin–orbit coupling", "program": "dft", "known_error": "In our tests on 54 crystals with direct gaps over 1.2 eV, it missed the refractive index measured below the gap by 3% on average, while Abbe numbers were about a quarter too high, and absorption near the edge was often only half the measured."}, "notes": ["Local fields would lower the index and the absorption most for light polarised perpendicular to its chains.", "The onsets share the error of HSE06's gap. In our tests on 19 crystals other than halides to which it gave over 6 eV, HSE06 missed the measured gap, mostly an edge of absorption, by 0.65 eV on average, and was usually too narrow.", "The remaining notes are on the crystal's structure and ground state.", "The gap in r²SCAN+rVV10 is typically 20 to 30% too narrow, by our tests."], "structure": {"cell": {"a": 13.417, "b": 8.726, "c": 9.787, "beta": 125.21}, "sites": [["Ga", "4e", 0, 0.189, 0.25], ["Ga", "8f", 0.1909, 0.384, 0.7859], ["B", "4e", 0, 0.6695, 0.25], ["B", "8f", 0.1524, 0.0667, 0.513], ["H", "8f", 0.0141, 0.2524, 0.6602], ["H", "8f", 0.0762, 0.0121, 0.3715], ["H", "8f", 0.0806, 0.2523, 0.1992], ["H", "8f", 0.0838, 0.4204, 0.8467], ["H", "8f", 0.1273, 0.0136, 0.6034], ["H", "8f", 0.1418, 0.477, 0.6268], ["H", "8f", 0.1596, 0.2048, 0.5223], ["H", "8f", 0.2401, 0.2636, 0.1288], ["H", "8f", 0.2494, 0.0243, 0.536]], "relaxed_in": "r²SCAN+rVV10", "starting_structure": "a calculated one from the Materials Project"}, "values": {"refractive_index_at_long_wavelengths": 1.71, "electronic_permittivity": 2.93, "refractive_index_at_589_nm": 1.74, "refractive_index_at_589_nm_by_polarisation": {"at 11° from c": 1.71, "along b": 1.71, "at 46° from a": 1.8}, "birefringence_at_long_wavelengths": 0.082, "birefringence_at_589_nm": 0.089, "abbe_number": 36, "onset_of_direct_absorption_at_1_per_μm_eV": 6.4, "onset_above_band_gap_eV": 0.25, "onset_of_direct_absorption_at_10_per_μm_eV": 6.69, "direct_absorption_at_589_nm_per_μm": 0, "efficiency_of_an_ideal_solar_cell_0.5_μm_thick_by_direct_absorption_percent": 0.0}, "ground_state": {"method": "r²SCAN+rVV10", "program": "dft", "energy_above_hull_meV_per_atom": 63, "magnetic_order": "none"}, "notes_on_the_results": {"notes": ["Every transition is moved up by 0.85 eV, which makes the least direct gap 6.35 eV, as in HSE06. The band gap in HSE06 is 6.15 eV, and without phonons nothing is absorbed between the two.", "The transition across r²SCAN+rVV10's least direct gap, at Γ, is allowed: its Kane energy 2|p|²/m is 1.27 eV, as a mean over polarisations.", "Some polarisation reaches 1 per μm at 6.35 eV, and at 6.69 eV all of them do, a spread of 0.34 eV. The first polarisation lies along b and the last at 58° from a, 90° apart.", "Up to 13 eV, the mean ε₂, smoothed, has a peak of 6.1 at 8.1 eV."]}, "run_times": {"this_property": ["HSE06 single point with band energies (48 atoms, 16 k-points, bands at 6 k-points): 36 s on 16 vCPUs (AMD EPYC).", "r²SCAN+rVV10 single point with independent-particle optics, 2 runs (48 atoms, 45 k-points): 18 s (1 k-point for the optics, 78 empty bands) and 3.6 min (115 empty bands) on 16 vCPUs (AMD EPYC).", "Together these used 72 vCPU-minutes."]}}